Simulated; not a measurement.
{"formula": "La8ScIn2", "space_group": "Immm", "property": "relaxed structure and formation energy", "method": {"name": "r²SCAN", "program": "dft", "known_error": "On alloys and other crystals with few anions or none in our tests, it missed measured formation enthalpies by 0.05 eV per atom and volumes by 1.5% on average. Its competing phases and elements may have used any of our builds. Put on one zero, their energies agreed within 0.13 meV per atom in nine of ten, but about one magnetic run in fifty ended in another state."}, "notes": ["The hull is built from a list of measured and predicted phases of these elements, in the same method. Most of those were relaxed by a learned potential and then loosely by DFT, which in a few left the potential's cell as it was.", "In our tests the cohesive energies of 22 transition metals missed by 0.4 eV per atom on average, and a compound carries its elements' errors in proportion.", "The states at the Fermi level are averaged over about 0.1 eV.", "A label such as La1 counts that element's sites, in the structure's order.", "The formation energy is relative to double hcp La, hcp Sc (ferromagnetic in r²SCAN, unlike the real metal; the moments lower that metal by about 40 meV per Sc atom) and tetragonal In.", "Our list of phases has no other structure of this formula, so none was compared."], "caution": "Some of these results are doubtful; see the notes after them.", "structure": {"cell": {"a": 5.31, "b": 8.928, "c": 15.923}, "sites": [["La", "4g", 0, 0.327, 0], ["La", "4i", 0, 0, 0.1439], ["La", "8l", 0, 0.2214, 0.3438], ["Sc", "2b", 0, 0.5, 0.5], ["In", "4j", 0.5, 0, 0.3049]], "relaxed_in": "r²SCAN", "before_relaxation": {"source": "a calculated one from the Alexandria database", "space_group": "Immm", "cell": {"a": 5.299, "b": 9.023, "c": 15.612}, "sites": [["La", "4g", 0, 0.3296, 0], ["La", "4i", 0, 0, 0.1445], ["La", "8l", 0, 0.2201, 0.3435], ["Sc", "2b", 0, 0.5, 0.5], ["In", "4j", 0.5, 0, 0.3033]]}}, "values": {"formation_energy_eV_per_atom": -0.2, "energy_above_hull_meV_per_atom": 85, "cohesive_energy_eV_per_atom": 3.86, "band_gap_eV": 0.0, "states_at_fermi_level_per_eV_per_atom": 1.03, "unenhanced_sommerfeld_coefficient_mJ_per_K2_per_mol_of_atoms": 2.43, "density_g_per_cm3": 6.1, "volume_Å3_per_atom": 34.31, "magnetic_order": "antiferromagnetic", "kind_of_order_is_decided_in_this_method": true, "net_moment_μB_per_formula_unit": 0.0, "dimensions_of_bonding": 3, "is_polar": false, "nearest_neighbours_Å": {"La–La": 3.09, "La–In": 3.37, "La–Sc": 3.51}, "neighbours": {"La1": "7 La (1 at 3.09, 4 at 3.66 and 2 at 3.71 Å), 2 In at 3.47 Å and 2 Sc at 3.95 Å", "La2": "2 Sc at 3.51 Å, 8 La (4 at 3.64, 2 at 3.71 and 2 at 3.75 Å) and 2 In at 3.69 Å [cuboctahedron]", "La3": "3 In (2 at 3.37 and 1 at 3.43 Å), 1 Sc at 3.52 Å and 8 La at 3.64 to 4.03 Å", "Sc": "12 La (4 at 3.51, 4 at 3.52 and 4 at 3.95 Å) [cuboctahedron]", "In": "10 La at 3.37 to 3.69 Å"}, "lowest_mixture_of_other_formulas": [{"formula": "La3In", "space_group": "P6_3/mmc", "share_of_atoms": 0.727, "formation_energy_eV_per_atom": -0.392, "structure_is_by_analogy": true}, {"formula": "La", "share_of_atoms": 0.182}, {"formula": "Sc", "share_of_atoms": 0.091}], "energy_above_that_mixture_meV_per_atom": 85}, "notes_on_the_results": {"notes": ["DFT reaches this structure both by itself and after a learned potential has taken the relaxation's first steps. No distortion of lower symmetry was looked for, except any that an order of spins or orbitals brings, so the crystal may be unstable against one.", "The La₃In in the mixture lies 6 meV per atom below a measured form, which is in space group Pm-3m (COD 1538828).", "DFT often gives a metal weak moments that the real one lacks, so this one's may not be real."]}, "run_times": {"relaxation_and_ground_state": ["The learned potential PET-MAD, first guess at the structure, which DFT may not use (11 atoms): 7 s on 4 vCPUs (AMD EPYC).", "r²SCAN single point, 4 runs (11 atoms): from 12 s (96 k-points, light settings) to 40 s (96 k-points, spin-polarised, light settings) on 4 vCPUs (Intel Xeon), summing to 1.8 min.", "r²SCAN single point, 6 runs (spin-polarised): from 32 s (22 atoms, 48 k-points, light settings) to 1.7 min (22 atoms, 120 k-points) on 16 vCPUs (Intel Xeon), summing to 6.5 min.", "r²SCAN relaxation, 3 runs (11 atoms, spin-polarised): from 21 s (120 k-points, 2 steps) to 60 s (120 k-points, 8 steps) on 16 vCPUs (Intel Xeon), summing to 1.8 min.", "r²SCAN single point with band energies (22 atoms, 120 k-points, bands at 90 k-points, spin-polarised): 2.1 min on 16 vCPUs (Intel Xeon).", "Together these used 2.9 vCPU-hours."]}}